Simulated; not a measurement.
{"formula": "ZnBeGe2N4", "space_group": "I-4", "property": "point defect", "of": {"defect": "Mn on Zn's site"}, "method": {"name": "HSE06 supercell at one k-point, with the atoms held where r²SCAN left them after a search in PBEsol, and corrected for its size", "program": "VASP 6.6.1, with our DFT code for the band gap and the permittivities, and pydefect 0.10.1 for the correction", "known_error": "Twelve levels of V to Ni in five semiconductors, none an oxide or halide, lay 0.2 eV too near the valence band on average and up to 0.75."}, "notes": ["Charges from +3 to −1 were calculated, in a supercell of 80 atoms whose images lie 9.7 Å apart. There, at one mean-value k-point, away from Γ, VASP relaxed 23 defect structures with PBEsol, and then, with r²SCAN, the best at each charge that the defect held. A relaxation stops, often at its first step in the second functional, once it is predicted to gain under 4 meV more in the first or 8 meV in the second, and that gain is counted. One that runs out of steps may have up to 50 meV left. The size correction (after Kumagai and Oba) uses a static permittivity of 9.7 to 9.8 by axis.", "VASP then ran HSE06 on five of the defect's structures and on the perfect cell, with the atoms held. Those are the states that were stable in r²SCAN or might become so, with any other spin that lay lowest in PBEsol but that neither of the two could hold, and the hybrid hasn't tested any other charge. The valence-band top is the perfect cell's highest level, moved by r²SCAN's step from its k-point to the true top, and the gap of 3.8 eV is HSE06's by our DFT code.", "Only the nearest neighbours are listed, so longer bonds may be left out.", "The remaining notes are on the crystal's structure and ground state.", "The gap in r²SCAN is typically 20 to 30% too narrow, by our tests."], "caution": "Some of these results are doubtful; see the notes after them.", "values": {"host_band_gap_eV": 3.83, "stable_charges": [2, 1, 0], "transition_levels": [{"charges": "+2/+1", "above_valence_band_eV": 0.05, "below_conduction_band_eV": 3.78}, {"charges": "+1/0", "above_valence_band_eV": 0.81, "below_conduction_band_eV": 3.01}]}, "structure": {"cell": {"a": 4.352, "c": 8.648}, "sites": [["Zn", "2a", 0, 0, 0], ["Be", "2c", 0, 0.5, 0.25], ["Ge", "2b", 0, 0, 0.5], ["Ge", "2d", 0, 0.5, 0.75], ["N", "8g", 0.2286, 0.2429, 0.3658]], "relaxed_in": "r²SCAN", "starting_structure": "a calculated one from the Open Quantum Materials Database"}, "ground_state": {"method": "r²SCAN", "program": "our DFT code", "energy_above_hull_meV_per_atom": 38, "magnetic_order": "none"}, "notes_on_the_results": {"notes": ["As the Fermi level rises through the gap, the defect's charge goes from +2 to +1, then 0. (+2/+1) lies 0.05 eV above the valence-band top and 3.78 eV below the conduction-band bottom. (+1/0) lies 0.81 eV above the valence-band top and 3.01 eV below the conduction-band bottom. No negative state was found to be stable in the gap.", "Counting from the valence-band top, the study from r²SCAN's energies, in the same gap, has (+3/+2) at 0.20 eV; (+2/+1) at 0.53 eV; (+1/0) at 1.23 eV.", "At a charge of +2, with three unpaired electrons and 89% of the atoms' spin on one Mn, it has 4 N at 1.88 Å, where Zn had 4 N at 2.00 Å. At a charge of +1, with four unpaired electrons and 95% of the atoms' spin on one Mn, it has 4 N at 1.96 Å, where Zn had 4 N at 2.00 Å. At a charge of 0, with five unpaired electrons and 95% of the atoms' spin on one Mn, it has 4 N at 2.04 Å, where Zn had 4 N at 2.00 Å.", "Where Mn has a partly filled d or f shell, its levels are less sure, since its structures and spins come from semilocal functionals, and a hybrid too can misplace such a shell. That near the valence-band top, and at so high a charge, (+2/+1) may not lie in the gap at all, given the error of the correction for the cell's size.", "HSE06 often makes so wide a gap too narrow, by a few tenths of an eV or, in the widest, by over 2 eV, so levels may lie further from one edge or both than is given, and one just inside the true gap may be missed."]}, "run_times": {"this_property": ["Our DFT code, r²SCAN single point (8 atoms, 128 k-points): 4 s on 4 vCPUs (AMD EPYC 9R45).", "Our DFT code, HSE06 single point (8 atoms, 128 k-points): 15 s on 16 vCPUs (AMD EPYC).", "Our DFT code, r²SCAN single point with band energies (8 atoms, 245 k-points, bands at 4 k-points): 8 s on 4 vCPUs (AMD EPYC).", "Our DFT code, r²SCAN DFPT Γ-point phonons, permittivity and Born charges with their ground state (8 atoms, 6×6×6 k-mesh, further k-points of its own for the field's response): 18 s on 16 vCPUs (AMD EPYC).", "pydefect, finite-size charge corrections, 26 runs: 2 s each on 4 vCPUs (AMD EPYC), summing to 52 s.", "Its runs, timed or not, include those on the perfect crystal, and the semilocal search for the defect's structures."]}}